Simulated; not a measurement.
{"formula": "Ca2MnCl6", "space_group": "Pnnm", "property": "refractive index and optical absorption", "method": {"name": "r²SCAN+U+rVV10 by independent particles, moved to HSE06's gap, without excitons, local fields, phonons or spin–orbit coupling", "program": "dft", "known_error": "We have no test on magnets, and in our tests on 54 other crystals with direct gaps over 1.2 eV, it missed the refractive index measured below the gap by 3% on average."}, "notes": ["In a magnet one shift for all transitions is crude, and those within an ion's own shell, which colour many such crystals, are missing.", "The onsets share the error of HSE06's gap. We have no test on such salts of divalent manganese, and in our tests on ten ionic halides without moments, to which it gave 4 to 6 eV, HSE06 was 1.1 to 2.6 eV narrower than the measured band gap.", "The remaining notes are on the crystal's structure and ground state.", "In our tests on five chlorides and bromides, the gap in r²SCAN with a U was up to 1.5 eV too narrow.", "r²SCAN+U+rVV10 can choose the wrong magnetic order, or give one to a crystal that really has none."], "caution": "The crystal's structure or ground state is in some doubt; see the notes after the results.", "values": {"refractive_index_at_long_wavelengths": 1.71, "electronic_permittivity": 2.92, "refractive_index_at_589_nm": 1.73, "refractive_index_at_589_nm_by_polarisation": {"along a": 1.72, "along b": 1.74, "along c": 1.74}, "birefringence_at_long_wavelengths": 0.024, "birefringence_at_589_nm": 0.026, "abbe_number": 44, "onset_of_direct_absorption_at_1_per_μm_eV": 6.36, "onset_above_band_gap_eV": 0.82, "onset_of_direct_absorption_at_10_per_μm_eV": 6.78, "direct_absorption_at_589_nm_per_μm": 0, "efficiency_of_an_ideal_solar_cell_0.5_μm_thick_by_direct_absorption_percent": 0.0}, "structure": {"cell": {"a": 6.133, "b": 6.725, "c": 11.442}, "sites": [["Ca", "4e", 0, 0, 0.1781], ["Mn", "2c", 0, 0.5, 0], ["Cl", "4g", 0.2253, 0.1837, 0], ["Cl", "8h", 0.2383, 0.661, 0.1566]], "relaxed_in": "r²SCAN+U+rVV10 (U = 1.7 eV on Mn)", "starting_structure": "a guess, made by putting other elements into another crystal's structure, and relaxing or resizing it with learned potentials"}, "ground_state": {"method": "r²SCAN+U+rVV10", "program": "dft", "energy_above_hull_meV_per_atom": 16, "magnetic_order": "ferromagnetic", "kind_of_order_is_decided_in_this_method": false}, "notes_on_the_results": {"notes": ["Every transition is moved up by 0.80 eV, which makes the least direct gap 5.92 eV, as in HSE06. The band gap in HSE06 is 5.53 eV, and without a phonon or the flip of a spin nothing is absorbed between the two.", "The transition across r²SCAN+U+rVV10's least direct gap, at Γ, is forbidden or nearly so: its Kane energy 2|p|²/m is under 0.01 eV. The first transition at that point whose mean Kane energy is 1 eV or more lies 0.87 eV higher.", "Direct absorption that is under 1 per μm, but can still matter in a thick piece, begins at the least direct gap of 5.92 eV.", "Some polarisation reaches 1 per μm at 6.31 eV, and at 6.50 eV all of them do, a spread of 0.19 eV. By axis, it is first reached at 6.50 eV along a, 6.41 eV along b and 6.31 eV along c.", "Up to 13 eV, the mean ε₂, smoothed by 0.1 eV, has peaks of 4.2 at 9.2 eV and 4.3 at 10.0 eV.", "The remaining notes are on the crystal's structure and ground state.", "The crystal's relaxation began in space group P2_1/c with 18 atoms in the primitive cell, and ended within 0.03 Å of the higher symmetry of space group Pnnm.", "The magnetic order is undecided, since the lowest states are too close to rank with confidence.", "The gap depends on the order: in r²SCAN+U+rVV10 and on the same k-points, another state, with opposed spins and no net moment, has a gap that is 0.10 eV wider."]}, "run_times": {"this_property": ["HSE06 single point with band energies (18 atoms, 12 k-points, bands at 8 k-points, spin-polarised): 28 s on 16 vCPUs (AMD EPYC).", "r²SCAN+U+rVV10 single point with independent-particle optics (18 atoms, 80 k-points, 40-point k-mesh for the optics, 197 bands, k·p interpolation between the k-points, spin-polarised): 2.3 min on 16 vCPUs (Intel Xeon).", "r²SCAN+U+rVV10 single point with independent-particle optics (18 atoms, 80 k-points, 1 k-point for the optics, 78 empty bands, spin-polarised): 1.7 min on 16 vCPUs (Intel Xeon).", "Together these used 71 vCPU-minutes."]}}